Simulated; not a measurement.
{"formula": "Mg3Si9B36C", "space_group": "R3m", "property": "infrared spectrum", "method": {"name": "r²SCAN, from the harmonic vibrations at Γ and the Born charges", "program": "dft", "known_error": "In our tests of r²SCAN on 200 measured infrared and Raman lines of 41 crystals, half of the frequencies were within 1.6% and nine in ten within 7%, soft ones worst, but no intensity was compared with a measurement."}, "notes": ["By symmetry, the optical modes are 29A1 + 48E, seen in both Raman and infrared spectra; and 19A2, seen in neither.", "Only a few kinds of bond are examined in naming a mode's motion, so it may also stretch others.", "The lines are at their harmonic, transverse frequencies. Stability away from Γ wasn't calculated. Intensities are areas, averaged over directions and for a mole of the formula as it's written. A relative one has the largest as 100, and is null where symmetry forbids the line. Brackets give the direction of the field that is absorbed. Only the main shares of the kinetic energy are given.", "The remaining notes are on the crystal's structure and ground state.", "The gap in r²SCAN is typically 20 to 30% too narrow, by our tests."], "values": {"infrared_active_lines": 77, "strongest_line_cm-1": 126, "its_intensity_km_per_mol": 1490, "total_intensity_km_per_mol": 9286, "highest_polar_longitudinal_frequency_cm-1": 1092, "lines": [{"frequency_cm-1": 65, "symmetry": "E (⊥ c)", "relative_intensity": 13, "raman_active": true, "kinetic_energy": "Mg 98%"}, {"frequency_cm-1": 74, "symmetry": "A1 (∥ c)", "relative_intensity": 48, "raman_active": true, "kinetic_energy": "Mg 92%"}, {"frequency_cm-1": 115, "symmetry": "A2", "relative_intensity": null, "raman_active": false, "kinetic_energy": "Mg 90%"}, {"frequency_cm-1": 126, "symmetry": "E (⊥ c)", "relative_intensity": 100, "raman_active": true, "kinetic_energy": "Mg 87%"}, {"frequency_cm-1": 164, "symmetry": "E (⊥ c)", "relative_intensity": 24, "raman_active": true, "kinetic_energy": "Mg 94%"}, {"frequency_cm-1": 165, "symmetry": "A1 (∥ c)", "relative_intensity": 27, "raman_active": true, "kinetic_energy": "Mg 92%"}, {"frequency_cm-1": 196, "symmetry": "A1 (∥ c)", "relative_intensity": 6, "raman_active": true, "kinetic_energy": "Si 84%"}, {"frequency_cm-1": 205, "symmetry": "E (⊥ c)", "relative_intensity": 0, "raman_active": true, "kinetic_energy": "Si 86%"}, {"frequency_cm-1": 229, "symmetry": "E (⊥ c)", "relative_intensity": 40, "raman_active": true, "kinetic_energy": "Si 71%, B 24%"}, {"frequency_cm-1": 254, "symmetry": "A2", "relative_intensity": null, "raman_active": false, "kinetic_energy": "B 67%, Si 26%"}, {"frequency_cm-1": 283, "symmetry": "E (⊥ c)", "relative_intensity": 0, "raman_active": true, "kinetic_energy": "B 61%, Si 37%"}, {"frequency_cm-1": 292, "symmetry": "E (⊥ c)", "relative_intensity": 0, "raman_active": true, "kinetic_energy": "B 56%, Si 44%"}, {"frequency_cm-1": 305, "symmetry": "A1 (∥ c)", "relative_intensity": 0, "raman_active": true, "kinetic_energy": "B 56%, Si 43%"}, {"frequency_cm-1": 316, "symmetry": "A2", "relative_intensity": null, "raman_active": false, "kinetic_energy": "Si 74%, B 26%"}, {"frequency_cm-1": 332, "symmetry": "A1 (∥ c)", "relative_intensity": 0, "raman_active": true, "kinetic_energy": "Si 88%"}, {"frequency_cm-1": 347, "symmetry": "E (⊥ c)", "relative_intensity": 1, "raman_active": true, "kinetic_energy": "B 67%, Si 32%"}, {"frequency_cm-1": 356, "symmetry": "E (⊥ c)", "relative_intensity": 15, "raman_active": true, "kinetic_energy": "Si 57%, B 42%"}, {"frequency_cm-1": 369, "symmetry": "E (⊥ c)", "relative_intensity": 0, "raman_active": true, "kinetic_energy": "Si 61%, B 38%"}, {"frequency_cm-1": 374, "symmetry": "A1 (∥ c)", "relative_intensity": 0, "raman_active": true, "kinetic_energy": "Si 69%, B 22%"}, {"frequency_cm-1": 377, "symmetry": "E (⊥ c)", "relative_intensity": 0, "raman_active": true, "kinetic_energy": "Si 60%, B 38%"}, {"frequency_cm-1": 387, "symmetry": "A1 (∥ c)", "relative_intensity": 4, "raman_active": true, "kinetic_energy": "Si 93%"}, {"frequency_cm-1": 391, "symmetry": "E (⊥ c)", "relative_intensity": 6, "raman_active": true, "kinetic_energy": "Si 50%, B 45%"}, {"frequency_cm-1": 408, "symmetry": "A2", "relative_intensity": null, "raman_active": false, "kinetic_energy": "B 51%, Si 47%"}, {"frequency_cm-1": 415, "symmetry": "A1 (∥ c)", "relative_intensity": 0, "raman_active": true, "kinetic_energy": "Si 54%, B 46%"}, {"frequency_cm-1": 426, "symmetry": "E (⊥ c)", "relative_intensity": 0, "raman_active": true, "kinetic_energy": "B 60%, Si 37%"}, {"frequency_cm-1": 433, "symmetry": "A2", "relative_intensity": null, "raman_active": false, "kinetic_energy": "B 85%, Si 15%"}, {"frequency_cm-1": 448, "symmetry": "E (⊥ c)", "relative_intensity": 5, "raman_active": true, "kinetic_energy": "Si 56%, B 44%"}, {"frequency_cm-1": 451, "symmetry": "A1 (∥ c)", "relative_intensity": 19, "raman_active": true, "kinetic_energy": "B 73%, Si 26%"}, {"frequency_cm-1": 465, "symmetry": "A1 (∥ c)", "relative_intensity": 0, "raman_active": true, "kinetic_energy": "Si 98%"}, {"frequency_cm-1": 469, "symmetry": "E (⊥ c)", "relative_intensity": 2, "raman_active": true, "kinetic_energy": "Si 91%"}, {"frequency_cm-1": 481, "symmetry": "E (⊥ c)", "relative_intensity": 15, "raman_active": true, "kinetic_energy": "Si 64%, B 36%"}, {"frequency_cm-1": 495, "symmetry": "A2", "relative_intensity": null, "raman_active": false, "kinetic_energy": "B 87%"}, {"frequency_cm-1": 498, "symmetry": "E (⊥ c)", "relative_intensity": 2, "raman_active": true, "kinetic_energy": "B 62%, Si 36%"}, {"frequency_cm-1": 525, "symmetry": "A1 (∥ c)", "relative_intensity": 8, "raman_active": true, "kinetic_energy": "B 59%, Si 39%"}, {"frequency_cm-1": 532, "symmetry": "E (⊥ c)", "relative_intensity": 8, "raman_active": true, "kinetic_energy": "B 92%"}, {"frequency_cm-1": 534, "symmetry": "A2", "relative_intensity": null, "raman_active": false, "kinetic_energy": "B 100%"}, {"frequency_cm-1": 549, "symmetry": "E (⊥ c)", "relative_intensity": 3, "raman_active": true, "kinetic_energy": "B 99%"}, {"frequency_cm-1": 570, "symmetry": "E (⊥ c)", "relative_intensity": 0, "raman_active": true, "kinetic_energy": "B 86%"}, {"frequency_cm-1": 572, "symmetry": "A1 (∥ c)", "relative_intensity": 14, "raman_active": true, "kinetic_energy": "B 89%"}, {"frequency_cm-1": 583, "symmetry": "A2", "relative_intensity": null, "raman_active": false, "kinetic_energy": "B 100%"}, {"frequency_cm-1": 584, "symmetry": "E (⊥ c)", "relative_intensity": 0, "raman_active": true, "kinetic_energy": "B 97%"}, {"frequency_cm-1": 591, "symmetry": "A1 (∥ c)", "relative_intensity": 2, "raman_active": true, "kinetic_energy": "B 94%"}, {"frequency_cm-1": 599, "symmetry": "E (⊥ c)", "relative_intensity": 0, "raman_active": true, "kinetic_energy": "B 89%"}, {"frequency_cm-1": 610, "symmetry": "A2", "relative_intensity": null, "raman_active": false, "kinetic_energy": "B 100%"}, {"frequency_cm-1": 616, "symmetry": "E (⊥ c)", "relative_intensity": 0, "raman_active": true, "kinetic_energy": "B 97%"}, {"frequency_cm-1": 620, "symmetry": "E (⊥ c)", "relative_intensity": 0, "raman_active": true, "kinetic_energy": "B 91%"}, {"frequency_cm-1": 637, "symmetry": "A2", "relative_intensity": null, "raman_active": false, "kinetic_energy": "B 96%"}, {"frequency_cm-1": 663, "symmetry": "A1 (∥ c)", "relative_intensity": 0, "raman_active": true, "kinetic_energy": "B 94%", "motion": "stretches B–B"}, {"frequency_cm-1": 665, "symmetry": "A1 (∥ c)", "relative_intensity": 0, "raman_active": true, "kinetic_energy": "B 97%", "motion": "stretches B–B"}, {"frequency_cm-1": 667, "symmetry": "E (⊥ c)", "relative_intensity": 0, "raman_active": true, "kinetic_energy": "B 96%"}, {"frequency_cm-1": 676, "symmetry": "E (⊥ c)", "relative_intensity": 0, "raman_active": true, "kinetic_energy": "B 97%"}, {"frequency_cm-1": 687, "symmetry": "A2", "relative_intensity": null, "raman_active": false, "kinetic_energy": "B 94%"}, {"frequency_cm-1": 694, "symmetry": "A1 (∥ c)", "relative_intensity": 0, "raman_active": true, "kinetic_energy": "B 98%", "motion": "stretches B–B"}, {"frequency_cm-1": 700, "symmetry": "E (⊥ c)", "relative_intensity": 0, "raman_active": true, "kinetic_energy": "B 99%", "motion": "stretches B–B"}, {"frequency_cm-1": 704, "symmetry": "E (⊥ c)", "relative_intensity": 0, "raman_active": true, "kinetic_energy": "B 96%", "motion": "stretches B–B"}, {"frequency_cm-1": 705, "symmetry": "E (⊥ c)", "relative_intensity": 1, "raman_active": true, "kinetic_energy": "B 99%", "motion": "stretches B–B"}, {"frequency_cm-1": 713, "symmetry": "A2", "relative_intensity": null, "raman_active": false, "kinetic_energy": "B 99%", "motion": "stretches B–B"}, {"frequency_cm-1": 719, "symmetry": "A1 (∥ c)", "relative_intensity": 0, "raman_active": true, "kinetic_energy": "B 97%", "motion": "stretches B–B"}, {"frequency_cm-1": 723, "symmetry": "E (⊥ c)", "relative_intensity": 0, "raman_active": true, "kinetic_energy": "B 93%", "motion": "stretches B–B"}, {"frequency_cm-1": 736, "symmetry": "A2", "relative_intensity": null, "raman_active": false, "kinetic_energy": "B 99%"}, {"frequency_cm-1": 740, "symmetry": "A1 (∥ c)", "relative_intensity": 0, "raman_active": true, "kinetic_energy": "B 99%", "motion": "stretches B–B"}, {"frequency_cm-1": 741, "symmetry": "E (⊥ c)", "relative_intensity": 0, "raman_active": true, "kinetic_energy": "B 97%", "motion": "stretches B–B"}, {"frequency_cm-1": 743, "symmetry": "A2", "relative_intensity": null, "raman_active": false, "kinetic_energy": "B 99%", "motion": "stretches B–B"}, {"frequency_cm-1": 747, "symmetry": "E (⊥ c)", "relative_intensity": 0, "raman_active": true, "kinetic_energy": "B 94%", "motion": "stretches B–B"}, {"frequency_cm-1": 749, "symmetry": "A1 (∥ c)", "relative_intensity": 0, "raman_active": true, "kinetic_energy": "B 99%", "motion": "stretches B–B"}, {"frequency_cm-1": 754, "symmetry": "E (⊥ c)", "relative_intensity": 3, "raman_active": true, "kinetic_energy": "B 96%", "motion": "stretches B–B"}, {"frequency_cm-1": 776, "symmetry": "E (⊥ c)", "relative_intensity": 2, "raman_active": true, "kinetic_energy": "B 99%", "motion": "stretches B–B"}, {"frequency_cm-1": 776, "symmetry": "A1 (∥ c)", "relative_intensity": 0, "raman_active": true, "kinetic_energy": "B 99%", "motion": "stretches B–B"}, {"frequency_cm-1": 783, "symmetry": "E (⊥ c)", "relative_intensity": 1, "raman_active": true, "kinetic_energy": "B 97%", "motion": "stretches B–B"}, {"frequency_cm-1": 787, "symmetry": "A2", "relative_intensity": null, "raman_active": false, "kinetic_energy": "B 100%", "motion": "stretches B–B"}, {"frequency_cm-1": 810, "symmetry": "E (⊥ c)", "relative_intensity": 13, "raman_active": true, "kinetic_energy": "B 98%", "motion": "stretches B–B"}, {"frequency_cm-1": 811, "symmetry": "A2", "relative_intensity": null, "raman_active": false, "kinetic_energy": "B 100%", "motion": "stretches B–B"}, {"frequency_cm-1": 815, "symmetry": "E (⊥ c)", "relative_intensity": 5, "raman_active": true, "kinetic_energy": "B 97%", "motion": "stretches B–B"}, {"frequency_cm-1": 847, "symmetry": "A2", "relative_intensity": null, "raman_active": false, "kinetic_energy": "B 100%", "motion": "stretches B–B"}, {"frequency_cm-1": 847, "symmetry": "E (⊥ c)", "relative_intensity": 0, "raman_active": true, "kinetic_energy": "B 99%", "motion": "stretches B–B"}, {"frequency_cm-1": 860, "symmetry": "E (⊥ c)", "relative_intensity": 30, "raman_active": true, "kinetic_energy": "B 95%"}, {"frequency_cm-1": 860, "symmetry": "A1 (∥ c)", "relative_intensity": 0, "raman_active": true, "kinetic_energy": "B 95%"}, {"frequency_cm-1": 874, "symmetry": "A1 (∥ c)", "relative_intensity": 1, "raman_active": true, "kinetic_energy": "B 79%, C 16%"}, {"frequency_cm-1": 884, "symmetry": "E (⊥ c)", "relative_intensity": 0, "raman_active": true, "kinetic_energy": "B 97%", "motion": "stretches B–B"}, {"frequency_cm-1": 886, "symmetry": "A2", "relative_intensity": null, "raman_active": false, "kinetic_energy": "B 98%", "motion": "stretches B–B"}, {"frequency_cm-1": 893, "symmetry": "A1 (∥ c)", "relative_intensity": 19, "raman_active": true, "kinetic_energy": "B 91%", "motion": "stretches B–B"}, {"frequency_cm-1": 897, "symmetry": "E (⊥ c)", "relative_intensity": 2, "raman_active": true, "kinetic_energy": "B 97%", "motion": "stretches B–B"}, {"frequency_cm-1": 897, "symmetry": "A1 (∥ c)", "relative_intensity": 3, "raman_active": true, "kinetic_energy": "B 91%", "motion": "stretches B–B"}, {"frequency_cm-1": 908, "symmetry": "A1 (∥ c)", "relative_intensity": 0, "raman_active": true, "kinetic_energy": "B 95%", "motion": "stretches B–B"}, {"frequency_cm-1": 911, "symmetry": "E (⊥ c)", "relative_intensity": 1, "raman_active": true, "kinetic_energy": "B 97%", "motion": "stretches B–B"}, {"frequency_cm-1": 916, "symmetry": "E (⊥ c)", "relative_intensity": 54, "raman_active": true, "kinetic_energy": "B 97%", "motion": "stretches B–B"}, {"frequency_cm-1": 920, "symmetry": "A2", "relative_intensity": null, "raman_active": false, "kinetic_energy": "B 97%", "motion": "stretches B–B"}, {"frequency_cm-1": 922, "symmetry": "E (⊥ c)", "relative_intensity": 21, "raman_active": true, "kinetic_energy": "B 98%", "motion": "stretches B–B"}, {"frequency_cm-1": 979, "symmetry": "E (⊥ c)", "relative_intensity": 2, "raman_active": true, "kinetic_energy": "B 99%", "motion": "stretches B–B"}, {"frequency_cm-1": 982, "symmetry": "A1 (∥ c)", "relative_intensity": 2, "raman_active": true, "kinetic_energy": "B 99%", "motion": "stretches B–B"}, {"frequency_cm-1": 999, "symmetry": "E (⊥ c)", "relative_intensity": 59, "raman_active": true, "kinetic_energy": "B 65%, C 34%", "motion": "stretches B–C and B–B"}, {"frequency_cm-1": 1013, "symmetry": "E (⊥ c)", "relative_intensity": 8, "raman_active": true, "kinetic_energy": "B 91%", "motion": "stretches B–B"}, {"frequency_cm-1": 1016, "symmetry": "A1 (∥ c)", "relative_intensity": 4, "raman_active": true, "kinetic_energy": "B 88%", "motion": "stretches B–B"}, {"frequency_cm-1": 1044, "symmetry": "A1 (∥ c)", "relative_intensity": 20, "raman_active": true, "kinetic_energy": "B 52%, C 39%"}, {"frequency_cm-1": 1089, "symmetry": "E (⊥ c)", "relative_intensity": 1, "raman_active": true, "kinetic_energy": "B 100%", "motion": "stretches B–B"}, {"frequency_cm-1": 1092, "symmetry": "A1 (∥ c)", "relative_intensity": 0, "raman_active": true, "kinetic_energy": "B 98%", "motion": "stretches B–B"}]}, "structure": {"cell": {"a": 10.084, "c": 16.382}, "sites": [["Mg", "9b", 0.1653, 0.8347, 0], ["Si", "3a", 0, 0, 0.1011], ["Si", "3a", 0, 0, 0.2445], ["Si", "3a", 0, 0, 0.6257], ["Si", "9b", 0.132, 0.868, 0.2769], ["Si", "9b", 0.2027, 0.7973, 0.7303], ["B", "9b", 0.0969, 0.9031, 0.5676], ["B", "9b", 0.1482, 0.8518, 0.4004], ["B", "9b", 0.1901, 0.8099, 0.6062], ["B", "9b", 0.2474, 0.7526, 0.4404], ["B", "18c", 0.0034, 0.1765, 0.8694], ["B", "18c", 0.0084, 0.3035, 0.5539], ["B", "18c", 0.0438, 0.3714, 0.4519], ["B", "18c", 0.1557, 0.4876, 0.1384], ["C", "3a", 0, 0, 0.7371]], "relaxed_in": "r²SCAN", "starting_structure": "a calculated one from the Materials Project"}, "ground_state": {"method": "r²SCAN", "program": "dft", "energy_above_hull_meV_per_atom": 0, "magnetic_order": "none"}, "notes_on_the_results": {"notes": ["The Born charges, as means over directions and each element's atoms, are 3.11 for Mg, 0.33 for Si, −0.29 for B and −1.86 for C. A line's dipole needn't follow from the mean Born charges, since their principal values run from −0.69 to 2.35 for Si and from −1.15 to 1.39 for B."]}, "run_times": {"this_property": ["r²SCAN DFPT Γ-point phonons, permittivity and Born charges with their ground state (49 atoms, 50 k-points, further k-points of its own for the field's response): 10 min on 16 vCPUs (Intel Xeon).", "r²SCAN DFPT Γ-point phonons with their ground state (49 atoms, 175 k-points): 10 min on 16 vCPUs (Intel Xeon).", "Together these used 5.3 vCPU-hours."]}}